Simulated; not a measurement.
{"formula": "HfN", "space_group": "Fm-3m", "property": "relaxed structure and ground state", "method": {"name": "vdW-DF3-opt2", "program": "VASP 6.6.1", "in_general": "The crystal is relaxed with density functional theory in VASP, a plane-wave PAW code, using vdW-DF3-opt2, a nonlocal van der Waals functional, with spin. DFT starts from a learned potential's guess (PET-MAD or PET-OMat) where that lies near the starting structure, and from the starting structure too where the guess goes far. A few collinear magnetic orders are tried wherever a moment survives, and the relaxation keeps the starting symmetry unless such an order lowers it. All this is at 0 K, for perfectly ordered crystals, without zero-point energy, spin–orbit coupling or a Hubbard U. VASP gives the energies, forces and stresses, and our own optimiser moves the atoms and the cell, with the stress corrected for the finite cutoff."}, "values": {"volume_Å3_per_atom": 11.56, "density_g_per_cm3": 13.83, "formation_energy_eV_per_atom": -1.925, "band_gap_eV": 0.0, "magnetic_order": "none"}, "structure": {"cell": {"a": 4.522}, "sites": [["Hf", "4a", 0, 0, 0], ["N", "4b", 0.5, 0.5, 0.5]], "relaxed_in": "vdW-DF3-opt2", "starting_structure": "a measured one from the Crystallography Open Database", "before_relaxation": {"space_group": "Fm-3m", "cell": {"a": 4.518}, "sites": [["Hf", "4a", 0, 0, 0], ["N", "4b", 0.5, 0.5, 0.5]]}}, "measured": ["Measured at an unlisted temperature: a = 4.518 Å (Rudy, Metallurgical Transactions 1, 1249, 1970; COD 1539063). The relaxed volume is 0.3% larger."], "notes_on_the_results": {"notes": ["Relaxed HfN: space group Fm-3m, 2 atoms in the primitive cell, 11.56 Å³ per atom, 13.83 g/cm³", "Neighbours: Hf has 6 N at 2.26 Å and 12 Hf at 3.20 Å [HfN₆ octahedron]. N has 6 Hf at 2.26 Å.", "Formation energy: −1.925 eV per atom, from hcp Hf (space group P6_3/mmc) and N₂ molecules.", "Magnetism: no moments. No lower state came from starting with parallel spins.", "Band gap (vdW-DF3-opt2): none, so it is a metal. The density of states at the Fermi level, averaged over about 0.1 eV, is 0.31 per eV per atom."]}, "run_times": {"this_calculation": ["VASP, vdW-DF3-opt2 single point, 3 runs (2 atoms, light settings): from 10 s (12×12×12 k-mesh) to 13 s (6×6×6 k-mesh, spin-polarised) on 16 vCPUs, summing to 35 s.", "The learned potential PET-OMat, finite-difference Hessian to precondition DFT's relaxation, 2 runs (2 atoms): 8 s each on 4 vCPUs (AMD EPYC).", "VASP, vdW-DF3-opt2 relaxation, 2 runs (2 atoms): 22 s (2,000 k-points, 2 steps) and 36 s (17×17×17 k-mesh, 3 steps) on 16 vCPUs.", "VASP, vdW-DF3-opt2 single point with band energies (2 atoms, 12×12×12 k-mesh, bands at 177 k-points): 26 s on 16 vCPUs (Intel Xeon).", "Together these used 33 vCPU-minutes."]}}